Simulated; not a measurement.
{"formula": "MnCoPt6", "space_group": "P4/mmm", "property": "altermagnetism and spin splitting", "method": {"name": "r²SCAN", "program": "dft", "known_error": "Its classing of a given order agreed with a second analysis for all 137 antiferromagnets in our tests, so it is as sure as the calculated order and structure."}, "notes": ["In the calculated order, spins are opposed in all of the Co–Co pairs at 3.89 Å and in all of the Mn–Mn pairs at 3.89 Å. The real crystal's pattern can be another.", "The values leave out spin–orbit coupling.", "The remaining notes are on the crystal's structure and ground state.", "r²SCAN puts the magnetic metals Cr, Fe and Co too low in energy beside many of their compounds, so one that has been made can seem unstable, most of all where that element is among its competing phases.", "r²SCAN can give a metal moments that are too large, or that the real one lacks, and can choose the wrong order."], "structure": {"cell": {"a": 3.893, "c": 7.773}, "sites": [["Mn", "1a", 0, 0, 0], ["Co", "1b", 0, 0, 0.5], ["Pt", "1c", 0.5, 0.5, 0], ["Pt", "1d", 0.5, 0.5, 0.5], ["Pt", "4i", 0, 0.5, 0.2535]], "relaxed_in": "r²SCAN", "starting_structure": "a calculated one from the Alexandria database"}, "values": {"is_altermagnet": false, "largest_spin_moment_within_a_sphere_μB": 4.13}, "ground_state": {"method": "r²SCAN", "program": "dft", "energy_above_hull_meV_per_atom": 2, "magnetic_order": "antiferromagnetic"}, "notes_on_the_results": {"notes": ["It isn't an altermagnet, since a translation takes one spin's atoms to the other's, which makes the two spins' bands the same at every k-point. None of the orders that were searched is one."]}}